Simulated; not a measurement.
{"formula": "CaZnPF", "space_group": "P4/nmm", "property": "electric field gradients and quadrupole couplings", "method": {"name": "r²SCAN", "program": "dft", "known_error": "In our tests on 74 crystals, 83 quadrupole couplings of various elements lay typically 10% from the measured ones, and within 25% four times in five, though small ones can be far off."}, "notes": ["The gradients are for atoms at rest. Vzz is the tensor's principal value of largest size. A coupling is the size of eQVzz/h, for the isotope's tabulated quadrupole moment Q (Stone, IAEA, INDC(NDS)-0833, 2021).", "The remaining notes are on the crystal's structure and ground state.", "The gap in r²SCAN is typically 20 to 30% too narrow, by our tests."], "values": {"sites": {"Ca": {"Vzz_1e21_V_per_m2": 1.17, "asymmetry": 0.0, "isotope": "43Ca", "quadrupole_coupling_size_MHz": 1.15, "highest_NQR_line_MHz": 0.247}, "Zn": {"Vzz_1e21_V_per_m2": -0.87, "asymmetry": 0.0, "Vzz_axis": "along c", "isotope": "67Zn", "quadrupole_coupling_size_MHz": 2.56, "highest_NQR_line_MHz": 0.769}, "P": {"Vzz_1e21_V_per_m2": -0.13, "asymmetry": 0.0}, "F": {"Vzz_1e21_V_per_m2": 0.57, "asymmetry": 0.0}}}, "structure": {"origin_choice": 2, "cell": {"a": 3.893, "c": 8.638}, "sites": [["Ca", "2c", 0.25, 0.25, 0.3505], ["Zn", "2a", 0.75, 0.25, 0], ["P", "2c", 0.25, 0.25, 0.8267], ["F", "2b", 0.75, 0.25, 0.5]], "relaxed_in": "r²SCAN", "starting_structure": "a calculated one from the Alexandria database"}, "ground_state": {"method": "r²SCAN", "program": "dft", "energy_above_hull_meV_per_atom": 38, "magnetic_order": "none"}, "run_times": {"this_property": ["r²SCAN single point with electric field gradients (8 atoms, 294 k-points): 7 s on 4 vCPUs (AMD EPYC)."]}}